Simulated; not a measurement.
{"formula": "Cs3LaAc2Te6", "space_group": "C2/m", "property": "band gap", "method": {"name": "HSE06, without phonons or spin–orbit coupling, but for the values that name the coupling", "program": "dft", "known_error": "In our tests on 150 semiconductors to which it gave 1 to 4 eV, HSE06 missed the measured gap by 0.3 eV on average, and was up to about 1 eV too narrow in ionic ones."}, "notes": ["HSE06's band edges were sought on its k-mesh, at points where the ground state's bands lie at or near their edges, and where its own levels pointed to a narrower gap. So a place that symmetry doesn't fix is usually taken from those bands, and is only rough.", "The change that spin–orbit coupling makes to the gap is from HSE06 made self-consistent with it.", "In our tests on 16 gaps under 4 eV, HSE06 with the coupling was 0.2 eV narrower than measured on average, and it can be 1 eV narrower in an ionic crystal.", "Coordinates of k are in the reciprocal axes of the conventional cell."], "values": {"band_gap_eV": 2.41, "gap_type": "indirect", "valence_top_at": "Γ", "conduction_bottom_at": "zone-boundary point k = (0, 1, 0)", "least_direct_gap_eV": 2.69, "least_direct_gap_at": "near k = (0.5, 0.35, −0.45)", "band_gap_with_spin_orbit_eV": 2.1, "least_direct_gap_with_spin_orbit_eV": 2.51}, "structure": {"cell": {"a": 8.352, "b": 14.466, "c": 9.3, "beta": 107.42}, "sites": [["Cs", "2a", 0, 0, 0], ["Cs", "4g", 0, 0.3314, 0], ["La", "2d", 0, 0.5, 0.5], ["Ac", "4h", 0, 0.1664, 0.5], ["Te", "4i", 0.2418, 0, 0.7034], ["Te", "8j", 0.2305, 0.3369, 0.7025]], "relaxed_in": "r²SCAN+rVV10", "starting_structure": "a calculated one from the Alexandria database"}, "ground_state": {"method": "r²SCAN+rVV10", "program": "dft", "energy_above_hull_meV_per_atom": 1, "band_gap_eV": 2.05, "band_gap_with_spin_orbit_eV": 1.78, "magnetic_order": "none"}, "run_times": {"this_property": ["HSE06 single point with band energies, 2 runs (12 atoms): 25 s (8 k-points, bands at 1 k-point) and 37 s (18 k-points, bands at 6 k-points) on 32 vCPUs (Intel Xeon).", "HSE06+SOC single point with band energies (12 atoms, 8 k-points, bands at 1 k-point): 15 min on 32 vCPUs (Intel Xeon).", "Together these used 8.5 vCPU-hours."]}}